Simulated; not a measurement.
{"formula": "Li2Mn3I8", "space_group": "R-3m", "property": "magnetic ordering temperature, exchange couplings and magnons", "method": {"name": "r²SCAN+U+rVV10 (U = 1.7 eV on Mn) fit to collinear orders' energies, with a classical Monte Carlo", "program": "The DFT code and UppASD 6.0.2", "known_error": "On oxides and fluorides with a U it was mostly too low, and came within a quarter of the measured ordering temperature for 7 of 9 in our first test but only 1 of 11 in a second, where it gave 0.1 to 2 times the measured one, and it was far too high for a ferromagnetic iodide."}, "notes": ["These values belong to the calculated collinear order, which may well not be the real one, and another order would have others.", "The couplings are from the energies of collinear orders, with the relaxed crystal held. 11 runs were made, in cells of up to 26 atoms. The k-meshes have 12 to 25 points.", "The model leaves out anisotropy, which can hold a collinear order against a small gain.", "The Curie–Weiss temperature is much rougher than an ordering temperature, and can have the wrong sign where couplings compete.", "A coupling's neighbours are the number of such pairs that an atom of its first site has, on average.", "With the same couplings, quantum spins S would have mean-field and Curie–Weiss temperatures (S + 1)/S times as large as these classical ones.", "With a U the couplings and magnons may still be too strong. Classical spins order too low, which can hide that in the temperature.", "The values leave out spin–orbit coupling.", "The remaining notes are on the crystal's structure and ground state.", "In our tests on five chlorides and bromides, the gap in r²SCAN with a U was up to 1.5 eV too narrow.", "With spin–orbit coupling a gap in r²SCAN+U+rVV10 is usually too narrow, so it needn't be nearer the real one than the gap without.", "r²SCAN+U+rVV10 can choose the wrong magnetic order, or give one to a crystal that really has none."], "caution": "Some of these results are doubtful; see the notes after them.", "values": {"neel_temperature_K": null, "mean_field_temperature_K": null, "curie_weiss_temperature_K": 1.3, "model_keeps_the_order": false, "magnon_bandwidth_meV": null, "mean_spins_with_what_they_induce_μB": {"Mn": 5.0}, "chief_couplings": [{"pair": "Mn–Mn", "distance_Å": 4.15, "neighbours": 4, "spins": "parallel", "J_meV": 0.91}, {"pair": "Mn–Mn", "distance_Å": 7.73, "neighbours": 4, "spins": "opposed", "J_meV": -0.28}, {"pair": "Mn–Mn", "distance_Å": 8.3, "neighbours": 4, "spins": "parallel", "J_meV": -0.37}, {"pair": "Mn–Mn", "distance_Å": 8.3, "neighbours": 2, "spins": "parallel", "J_meV": -0.34}]}, "structure": {"cell": {"a": 8.297, "c": 22.064}, "sites": [["Li", "6c", 0, 0, 0.3191], ["Mn", "9d", 0.5, 0, 0.5], ["I", "6c", 0, 0, 0.092], ["I", "18h", 0.1645, 0.8355, 0.2431]], "relaxed_in": "r²SCAN+U+rVV10 (U = 1.7 eV on Mn)", "starting_structure": "a calculated one, made by putting other elements into a structure from the Materials Project or the Crystallography Open Database and relaxing it with the learned potential PET-OMat"}, "ground_state": {"method": "r²SCAN+U+rVV10", "program": "dft", "energy_above_hull_meV_per_atom": 52, "magnetic_order": "antiferromagnetic"}, "notes_on_the_results": {"notes": ["They are fitted to E = −Σ J e·e over pairs of unit vectors, so a positive J favours parallel spins. There are 5 couplings, out to 8.3 Å, which take in those of longer bonds. Of the couplings, 1 is too small to tell from none, and taken as none. The fit misses the energies by 0.14 meV per spin, where those energies span 3.0 meV per spin. So large a misfit could hide weak couplings that matter, so the results are rough.", "All of one atom's couplings add up to: Mn +2.60 meV. In such a sum each counts as positive where it favours this order. In the model, parallel spins lie 1.1 meV per spin above this order, with the structure held.", "Cooled in UppASD, the model ends in a spiral or canted state, 0.43 meV per spin below this order. That gain is 24.8% of the cooled state's energy. In that state the Mn–Mn pairs at 4.15 Å that are parallel in this order have a mean cosine of +0.57, and the Mn–Mn pairs at 8.30 Å that are parallel in this order have a mean cosine of −0.20.", "In a classical Monte Carlo (UppASD) the cooled state orders at 5.2 K, against 13 K in mean field. Since that state isn't the collinear order that was calculated, neither of its temperatures is given as a value.", "The remaining notes are on the crystal's structure and ground state.", "The ground state's band edges weren't searched for again with spin–orbit coupling, so its gap with that may be too wide."]}, "run_times": {"this_property": ["r²SCAN+U+rVV10 single point, 9 runs (26 atoms, spin-polarised): from 10 s to 26 s (both of those: 12 k-points) on 16 vCPUs (Intel Xeon), summing to 2.7 min.", "r²SCAN+U+rVV10 single point, 2 runs (13 atoms, 25 k-points, spin-polarised): 26 to 29 s each on 4 vCPUs (Intel Xeon).", "UppASD, classical Heisenberg Monte Carlo temperature scan with the model's ground state (6 spins and 42 couplings per cell, supercells of some thousands of spins): 40 s on 16 vCPUs (AMD EPYC).", "Together these used 57 vCPU-minutes."]}}